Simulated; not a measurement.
{"formula": "Fe2MnAl", "space_group": "P4/mmm", "property": "plasma frequency and Fermi velocity", "method": {"name": "r²SCAN", "program": "The DFT code and BoltzTraP2 26.3.1", "known_error": "In our tests on 28 metals, its plasma frequencies missed the measured ones by 13% in the median and were mostly too high, most of all in the magnets Fe and FeSn, at 1.7 and 2.6 times the measured."}, "notes": ["BoltzTraP2 interpolated the bands from 855 irreducible k-points. The sums over the Fermi surface are at 300 K, without spin–orbit coupling. The plasma frequency is Drude's, unscreened. All electrons are taken to have one mean free path λ, which isn't calculated. Correlations that make electrons heavier are left out.", "These are the figures of the magnetic order that is given, and can change much with that order.", "The remaining notes are on the crystal's structure and ground state.", "r²SCAN puts the magnetic metals Cr, Fe and Co too low in energy beside many of their compounds, so one that has been made can seem unstable, most of all where that element is among its competing phases.", "r²SCAN can give a metal moments that are too large, or that the real one lacks, and can choose the wrong order."], "caution": "The crystal's structure or ground state is in some doubt; see the notes after the results.", "structure": {"cell": {"a": 3.583, "c": 3.929}, "sites": [["Fe", "2e", 0, 0.5, 0.5], ["Mn", "1a", 0, 0, 0], ["Al", "1c", 0.5, 0.5, 0]], "relaxed_in": "r²SCAN", "starting_structure": "a calculated one from the Open Quantum Materials Database"}, "values": {"plasma_frequency_eV": 3.8, "rms_fermi_velocity_1e5_m_per_s": 3.41, "resistivity_times_mean_free_path_1e-16_ohm_m2": 14.2, "lowest_plasma_frequency_eV": 3.39, "highest_plasma_frequency_eV": 4.0, "resistivity_times_mean_free_path_along_best_axis_1e-16_ohm_m2": 13.8, "resistivity_times_mean_free_path_along_worst_axis_1e-16_ohm_m2": 15.2, "spin_polarisation_of_current_percent": 24}, "ground_state": {"method": "r²SCAN", "program": "dft", "energy_above_hull_meV_per_atom": 37, "magnetic_order": "ferromagnetic"}, "notes_on_the_results": {"notes": ["The plasma frequency is 4.00 eV in the ab plane and 3.39 along c, with a root mean square of 3.80.", "The resistivity times λ is 13.8 × 10⁻¹⁶ Ω m² in the ab plane and 15.2 along c, with a harmonic mean of 14.2.", "The mean plasma frequency is 3.00 eV for the majority spin and 2.34 eV for the minority spin, which add in squares. In these sums the two spins have 0.09 and 0.51 states per eV and atom, with root-mean-square velocities of 6.84 and 2.28 × 10⁵ m/s. With one relaxation time, the current's spin polarisation is 24%, in favour of the majority spin.", "The remaining notes are on the crystal's structure and ground state.", "Another structure of this formula, one from the Materials Project in space group F-43m, lies 23 meV per atom below the crystal."]}, "run_times": {"this_property": ["r²SCAN single point with band energies (4 atoms, 4,056 k-points, bands at 135 k-points, spin-polarised): 25 s on 4 vCPUs (AMD EPYC).", "r²SCAN single point with band energies, 4 runs (4 atoms, 4,056 k-points, spin-polarised): from 9 s to 11 s (both of those: bands at 320 k-points) on 16 vCPUs (AMD EPYC), summing to 42 s.", "BoltzTraP2, band interpolation and Boltzmann transport, 3 runs (4 atoms, 9 bands): from 10 s (360 irreducible k-points) to 16 s (855 irreducible k-points) on 4 vCPUs (AMD EPYC), summing to 37 s.", "Together these used 15 vCPU-minutes."]}}